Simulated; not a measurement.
{"formula": "CaIr4Zn8", "space_group": "I4/mmm", "property": "Bader charges", "method": {"name": "r²SCAN, with Bader's analysis of the density", "program": "our DFT code", "known_error": "In our tests on over 100 crystals, our DFT code's and VASP's mean charges of an element differed by 0.01 e in the median, and by about 0.3 e at most, in perchlorates, where our DFT code's match a calculation with all the electrons."}, "notes": ["A Bader charge is not an oxidation state: in a salt it's usually smaller, and in an alloy it also counts how the atoms share the space.", "Our own script averages the atoms' charges, and gives any maximum of the density on a bond between two like atoms of a non-metal or metalloid to those atoms.", "Electrons between the atoms, as in an electride, count as an atom's unless the density has a maximum there.", "The values leave out spin–orbit coupling."], "values": {"mean_charges_e": {"Ca": 1.41, "Ir": -1.02, "Zn": 0.34}, "mean_basin_volumes_Å3": {"Ca": 12.8, "Ir": 20.8, "Zn": 13.5}}, "structure": {"cell": {"a": 8.547, "c": 5.575}, "sites": [["Ca", "2a", 0, 0, 0], ["Ir", "8f", 0.25, 0.25, 0.25], ["Zn", "8i", 0.3262, 0, 0], ["Zn", "8j", 0.2671, 0.5, 0]], "relaxed_in": "r²SCAN", "starting_structure": "a calculated one from the Alexandria database"}, "ground_state": {"method": "r²SCAN", "program": "our DFT code", "energy_above_hull_meV_per_atom": 0, "magnetic_order": "none"}, "run_times": {"this_property": ["Our DFT code, r²SCAN single point with Bader charges (13 atoms, 500 k-points): 47 s on 4 vCPUs (AMD EPYC)."]}}